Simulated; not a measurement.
{"formula": "Li2Ba2NpS5", "space_group": "C2/m", "property": "refractive index and optical absorption", "method": {"name": "r²SCAN by independent particles, moved to HSE06's gap, without excitons, local fields, phonons or spin–orbit coupling", "program": "dft", "known_error": "We have no test on magnets, and in our tests on 54 other crystals with direct gaps over 1.2 eV, it missed the refractive index measured below the gap by 3% on average."}, "notes": ["In a magnet one shift for all transitions is crude, and those within an ion's own shell, which colour many such crystals, are missing. With Np, spin–orbit coupling could lower the edge by anything from almost nothing to about 1.2 eV, and no value from this spectrum is corrected for that. If p, d or f levels of Np form a band edge, spin–orbit coupling mixes them, which can brighten a weak or forbidden transition, though not one that parity forbids, and can shrink the spread between polarisations. r²SCAN misplaces the f levels of Np, so the transitions from or to them are unreliable.", "Spin–orbit coupling, which is left out, splits a partly filled f shell, and may change the gap and this spectrum markedly.", "The onsets share the error of HSE06's gap. We have no test on such magnets, and in our tests on four magnetic dioxides of actinides HSE06 missed the measured gap by 0.3 eV on average.", "The remaining notes are on the crystal's structure and ground state.", "A partly filled 5f shell has several states in r²SCAN, and a calculation can end in one that is up to 0.1 eV per atom above the lowest, with another gap and another ranking of the magnetic orders.", "The ground state's moments on neptunium are the spins alone, without the orbital moments that spin–orbit coupling brings. The real moments on neptunium, and their order, may be quite different, or they may vanish.", "r²SCAN puts the filled 5f levels of neptunium too high and the empty ones too low, so the real gap may be much wider than r²SCAN's.", "With spin–orbit coupling a gap in r²SCAN is usually too narrow, so it needn't be nearer the real one than the gap without.", "r²SCAN can choose the wrong magnetic order, or give one to a crystal that really has none."], "values": {"refractive_index_at_long_wavelengths": 2.21, "electronic_permittivity": 4.86, "refractive_index_at_589_nm": 2.31, "refractive_index_at_589_nm_by_polarisation": {"at 24° from a": 2.22, "along b": 2.33, "at 52° from c": 2.39}, "birefringence_at_long_wavelengths": 0.141, "birefringence_at_589_nm": 0.17, "abbe_number": null, "onset_of_direct_absorption_at_1_per_μm_eV": 2.75, "onset_above_band_gap_eV": 0.09, "onset_of_direct_absorption_at_10_per_μm_eV": 3.51, "direct_absorption_at_589_nm_per_μm": 0, "efficiency_of_an_ideal_solar_cell_0.5_μm_thick_by_direct_absorption_percent": 5.8}, "structure": {"cell": {"a": 13.719, "b": 4.169, "c": 9.755, "beta": 118.32}, "sites": [["Li", "4i", 0.4287, 0, 0.6754], ["Ba", "4i", 0.1715, 0, 0.7167], ["Np", "2a", 0, 0, 0], ["S", "2d", 0, 0.5, 0.5], ["S", "4i", 0.1538, 0, 0.2954], ["S", "4i", 0.3952, 0, 0.0648]], "relaxed_in": "r²SCAN", "starting_structure": "a guess, made by putting other elements into another crystal's structure, and relaxing or resizing it with learned potentials"}, "ground_state": {"method": "r²SCAN", "program": "dft", "energy_above_hull_meV_per_atom": 0, "magnetic_order": "antiferromagnetic"}, "notes_on_the_results": {"notes": ["Every transition is moved up by 1.16 eV, which makes the least direct gap 2.73 eV, as in HSE06. The band gap in HSE06 is 2.66 eV, and without phonons nothing is absorbed between the two.", "The transition across r²SCAN's least direct gap is forbidden or nearly so: its Kane energy 2|p|²/m is under 0.01 eV. The first transition at that point whose mean Kane energy is 1 eV or more lies 1.97 eV higher.", "Some polarisation reaches 1 per μm at 2.73 eV, and each has done so by 3.02 eV. But they don't all reach it at once until 3.28 eV.", "Up to 10 eV, the mean ε₂, smoothed by 0.1 eV, has peaks of 4.5 at 5.3 eV and 7.8 at 8.0 eV.", "The mean index rises by 0.0981 from 656 to 486 nm, for an Abbe number of 13.4, which doesn't count, since the crystal absorbs at or near those wavelengths.", "Sunlight (AM1.5G) offers 4.4 mA/cm² above the band gap of 2.66 eV, of which a film 500 nm thick on a mirror, with no reflection at its front, absorbs 2.7 by direct transitions. With only the radiative loss of a perfect absorber with that gap, a film's efficiency would be 5.8%."]}, "run_times": {"this_property": ["HSE06 single point with band energies, 2 runs (20 atoms, 18 k-points, bands at 7 k-points, spin-polarised): 11 to 23 min each on 16 vCPUs.", "PBEsol+U single point, 2 runs (20 atoms, 8 k-points, spin-polarised): 25 s to 4.4 min each on 4 vCPUs (Intel Xeon).", "PBEsol+U search for the lowest filling of the orbitals (20 atoms, 8 k-points, spin-polarised, light settings): 5.7 min on 4 vCPUs (Intel Xeon).", "r²SCAN single point with independent-particle optics, 2 runs (20 atoms, 80 k-points, spin-polarised): 2.9 min (1 k-point for the optics, 79 empty bands) and 54 min (134 empty bands, k·p interpolation between the k-points) on 16 vCPUs.", "Together these used 25 vCPU-hours."]}}